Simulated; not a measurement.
{"property": "hyperfine couplings of a paramagnetic defect, as ESR and ENDOR would see them", "host": "4H-SiC", "formula": "SiC", "defect": "Co on a site of Si", "symbol": "Co_Si", "charge": 0, "spin_S": "1/2", "lies_on": "the hexagonal site of Si", "method": "Every coupling is calculated by DFT, and not measured, in the plane-wave PAW program VASP 6.6.1 (a patched build), with the tensors as in Szász, Hornos, Marsman and Gali (Phys. Rev. B 88, 075202). Each is under its method's name: the screened hybrid HSE06; DD-PBE0, an unscreened hybrid with a share of 1/ε∞ = 0.151 of exact exchange (with ε∞ from r²SCAN in our DFT code); the meta-GGA r²SCAN; or the GGA PBEsol. With less exact exchange a trapped carrier tends to spread further. The cell has 160 sites, on r²SCAN's lattice from our DFT code, with the Γ point alone, a cutoff of 400 eV and the PAW files C, Co_pv and Si_GW. The starting structure and the spin came from an earlier search over sites, shapes and spins, in r²SCAN and HSE06 in our DFT code. That state was first relaxed more tightly in HSE06 in that program. HSE06 relaxed it at that spin, aiming at forces under 0.05 eV/Å. Each method was then made self-consistent at that one structure and spin, from HSE06's orbitals. To show the one k-point's error, which is probably smaller in the hybrids, PBEsol was also run on a 2×2×2 Monkhorst–Pack mesh. The contact term includes VASP's perturbative term for the core's polarisation at C and Co, which VASP finds with a GGA's potential in every method. It leaves out the frozen core's polarisation at Si. The calculation is scalar-relativistic, with no spin–orbit coupling, and so has no g shift and no orbital term. It has no vibrations either. Nuclear spins, moments and abundances are from EasySpin's table, after Stone (IAEA INDC(NDS)-0658 and 0650).", "lab_check": "For transition-metal guests' own nuclei, the method missed its check against 28 measured couplings: HSE06's median error in a coupling's size was 39%, with 8 within 30%. DD-PBE0's was 39%, r²SCAN's 51% and PBEsol's 48%. Even the 16 d³ and d⁵ ions of V to Fe, which have little orbital moment, were all too small in size in HSE06, by 30 to 57%. The 5 d⁷ and d⁸ ions of Co, Ni and Cu, whose orbital term is left out, were all too large, by 15 to 216%. For nuclei other than transition-metal guests' own, the method passed its check against 73 measured couplings of 45 centres: HSE06's median error in a coupling's size was 7%, with 65 within 30%. DD-PBE0's was 7%, r²SCAN's 10% and PBEsol's 19%. HSE06's median error in 16 measured quadrupole couplings' sizes was 8%, and 58 of 71 centres had the point group of their source's model. Signs weren't checked, and many of the measured values were read from abstracts or from others' tables. Another 8 measured centres have no finished calculation.", "known_error": "In tests in HSE06 on a few centres, the largest coupling of the atom with the most spin changed by up to 7% in a cell twice as large (5 centres, in SiC, AlN, Si₃N₄ and HfO₂), by up to 3% with a higher cutoff and finer grids (9 centres), and by under 1% when relaxed further (10). In the first two of those tests, weaker couplings changed by up to 11% and 6%. All of those were at the Γ point. For five more centres in smaller cells of InGaZnO₄, In₂O₃ and ZnO, three of them at a mean-value point, the higher cutoff and finer grids changed none by over 4%. In narrower gaps the spin reaches further, and the errors are larger: for Se⁺ in Si, in PBEsol, 512 sites on a mesh changed the nearest Si's coupling by about 20%, and a weaker one by over a factor of two. Each PAW file was tested on a few small radicals or free ions, against all-electron X2C in PySCF in the same functional, with the coupling's operator by our own code. Each isotope below has VASP's error in a for the worst test with s-like spin, and for the worst with pure p or d spin, whose a comes from polarisation alone, where there was such a test. Those errors are percentages of the all-electron HSE06 value, and a positive one lies on the side away from zero. With p or d spin, much of r²SCAN's and PBEsol's difference from HSE06 in a is this error in the core's treatment, so b and the atoms' spins compare the functionals more fairly. The field gradients weren't tested in that way. Quadrupole couplings of B, Zn, Ga, Ge and In may be somewhat off. Searching 47 defects again, with three times the random moves, found a state that was over 0.1 eV lower at 5 of their 154 stable charges (3%), all in oxides.", "definitions": "Couplings are for H = S·A·I, with the state's whole spin S, and include the sign of the isotope's magnetic moment. The isotropic part a is the contact term. The axial part b is half of the dipolar principal value of largest size, so an axial tensor has a + 2b along its axis and a − b across it. At g = 2, 28.0 MHz splits a line by 1 mT. Vzz is the electric field gradient's principal value of largest size, and η is |Vxx − Vyy|/|Vzz|. In the methods other than HSE06, b and Vzz are from the principal values whose axes lie nearest to HSE06's. An atom's spin is the net spin, in electrons, of all the space that is nearer to it than to any other atom, so a vacancy's is shared among its neighbours. The parts by angular momentum are those within its PAW sphere, which misses much of a diffuse orbital and can take in some of a neighbour's. Places are in Å from the defect's middle. They and the axes are in the Cartesian frame of the primitive cell below. A small v is a vacancy.", "notes": ["Spin lies in the d shell of Co. Except in high-spin d⁵ and octahedral d³, the missing orbital term can change its couplings by up to a factor of three, or even their sign."], "structure_in_HSE06": {"in_words": "One Co lies on a 4-fold site of Si, with 4 C at 1.93 to 1.96 Å.", "atoms_as_element_x_y_z_spin": ["Co 0.00 0.00 0.00 1.46", "C 0.00 1.79 -0.70 -0.16", "C 1.55 -0.90 -0.70 -0.16", "C -1.56 -0.90 -0.70 -0.16", "C 0.00 0.00 1.96 0.08"]}, "spin_on_all_atoms_by_element": {"HSE06": {"C": -0.52, "Co": 1.46, "Si": 0.06}, "DD-PBE0": {"C": -0.09, "Co": 1.01, "Si": 0.09}, "r²SCAN": {"C": 0.05, "Co": 0.86, "Si": 0.09}, "PBEsol": {"C": 0.23, "Co": 0.65, "Si": 0.12}, "PBEsol on the mesh": {"C": 0.23, "Co": 0.65, "Si": 0.12}}, "isotopes": {"⁵⁹Co": {"I": "7/2", "γ/2π_MHz/T": 10.077, "Q_barn": 0.42, "natural_abundance_percent": 100.0, "tests_on_radicals": {"with pure d spin": {"all_electron_a_in_HSE06_MHz": -307, "VASP's_error_percent": {"HSE06": 6, "r²SCAN": 34, "PBEsol": 7}}}}, "¹³C": {"I": "1/2", "γ/2π_MHz/T": 10.708, "natural_abundance_percent": 1.07, "tests_on_radicals": {"with s-like spin": {"all_electron_a_in_HSE06_MHz": 288, "VASP's_error_percent": {"HSE06": 1, "r²SCAN": 9, "PBEsol": 5}}, "with pure p spin": {"all_electron_a_in_HSE06_MHz": 83.2, "VASP's_error_percent": {"HSE06": 5, "r²SCAN": 40, "PBEsol": 19}}, "VASP's_error_in_b_in_HSE06_percent": 3}}, "²⁹Si": {"I": "1/2", "γ/2π_MHz/T": -8.465, "natural_abundance_percent": 4.6832, "tests_on_radicals": {"with s-like spin": {"all_electron_a_in_HSE06_MHz": -416, "VASP's_error_percent": {"HSE06": 1, "r²SCAN": -5, "PBEsol": 2}}, "with pure p spin": {"all_electron_a_in_HSE06_MHz": -145, "VASP's_error_percent": {"HSE06": 3, "r²SCAN": -15, "PBEsol": 8}}, "VASP's_error_in_b_in_HSE06_percent": -1}}}, "about_the_shells": "No symmetry was imposed on the runs. The approximate point group has those of the crystal's operations that keep the nearby atoms within 0.07 Å (0.2 Å in a flexible network, if its bonds match), and the main spins and their couplings within 15%, in HSE06 or on a mesh if one was run. Spins and tensors are averaged over it, since the supercell and its k-point often have less symmetry than the defect. Where they split like nuclei by more than that, the group found is too low. A shell is the nuclei of one element that lie about as far from the defect's middle and whose principal values match within about 5% of the largest, by symmetry or by chance. Its values are their mean, and its place, neighbours and axis are those of one of them. Only the defect's own atoms, those with the most spin and the most strongly coupled are given, and none that lies nearly as close to the defect's image in the next cell. The values are for one frozen structure, whose spin can be gathered on fewer atoms than ESR finds. A real centre that hops or tunnels between like distortions shows their average, and one on another of the host's sites may differ.", "approximate_point_group": "C3v", "shells": [{"nucleus": "⁵⁹Co", "count": 1, "role": "the defect's own and the one with the most spin in HSE06", "place_Å": "0.00 0.00 0.00", "neighbours": "4 C at 1.93 to 1.96 Å", "spin_on_each_atom": {"HSE06": 1.457, "DD-PBE0": 1.01, "r²SCAN": 0.857, "PBEsol": 0.647, "PBEsol on the mesh": 0.645}, "spin_in_its_sphere_in_HSE06": {"s": 0.011, "p": 0.002, "d": 1.366}, "isotropic_a_MHz": {"HSE06": -68.8, "DD-PBE0": -73.2, "r²SCAN": -61.3, "PBEsol": -54.2, "PBEsol on the mesh": -53.8}, "core's_part_of_a_in_HSE06_MHz": -357, "axial_b_MHz": {"HSE06": 121, "DD-PBE0": 125, "r²SCAN": 96.3, "PBEsol": 122, "PBEsol on the mesh": 121}, "principal_values_in_HSE06_MHz": [-190, -190, 174], "axis_of_b_in_HSE06": "0.00 0.00 1.00", "quadrupole_coupling_eQVzz/h_MHz": {"HSE06": -102, "DD-PBE0": -105, "r²SCAN": -104, "PBEsol": -97.4, "PBEsol on the mesh": -98.6}, "η_in_HSE06": 0.0}, {"nucleus": "¹³C", "count": 3, "place_Å": "-1.56 -0.90 -0.70", "from_the_nearest_atom_with_the_most_spin_Å": 1.93, "neighbours": "3 Si at 1.87 to 1.89 Å and 1 Co at 1.93 Å", "spin_on_each_atom": {"HSE06": -0.162, "DD-PBE0": -0.06, "r²SCAN": -0.024, "PBEsol": 0.011, "PBEsol on the mesh": 0.011}, "spin_in_its_sphere_in_HSE06": {"s": -0.009, "p": -0.099}, "isotropic_a_MHz": {"HSE06": -40.6, "DD-PBE0": -19.3, "r²SCAN": -12.7, "PBEsol": -5.56, "PBEsol on the mesh": -5.89}, "core's_part_of_a_in_HSE06_MHz": 19.2, "axial_b_MHz": {"HSE06": -14.7, "DD-PBE0": -6.96, "r²SCAN": -5.09, "PBEsol": -2.46, "PBEsol on the mesh": -2.41}, "principal_values_in_HSE06_MHz": [-70.0, -30.0, -21.9], "axis_of_b_in_HSE06": "0.86 0.50 0.12"}, {"nucleus": "¹³C", "count": 1, "place_Å": "0.00 0.00 1.96", "from_the_nearest_atom_with_the_most_spin_Å": 1.96, "neighbours": "3 Si at 1.85 Å and 1 Co at 1.96 Å", "spin_on_each_atom": {"HSE06": 0.082, "DD-PBE0": 0.111, "r²SCAN": 0.118, "PBEsol": 0.135, "PBEsol on the mesh": 0.139}, "spin_in_its_sphere_in_HSE06": {"s": 0.005, "p": 0.03}, "isotropic_a_MHz": {"HSE06": 34.2, "DD-PBE0": 38.2, "r²SCAN": 43.8, "PBEsol": 36.2, "PBEsol on the mesh": 36.5}, "core's_part_of_a_in_HSE06_MHz": -6.03, "axial_b_MHz": {"HSE06": 11.0, "DD-PBE0": 12.2, "r²SCAN": 13.4, "PBEsol": 12.8, "PBEsol on the mesh": 13.3}, "principal_values_in_HSE06_MHz": [56.2, 23.2, 23.2], "axis_of_b_in_HSE06": "0.00 0.00 1.00"}, {"nucleus": "²⁹Si", "count": 3, "place_Å": "-1.53 -0.89 -2.57", "from_the_nearest_atom_with_the_most_spin_Å": 3.12, "neighbours": "4 C at 1.87 to 1.89 Å", "spin_on_each_atom": {"HSE06": 0.013, "DD-PBE0": 0.014, "r²SCAN": 0.015, "PBEsol": 0.017, "PBEsol on the mesh": 0.017}, "spin_in_its_sphere_in_HSE06": {"s": 0.003, "p": 0.006}, "isotropic_a_MHz": {"HSE06": -24.3, "DD-PBE0": -21.2, "r²SCAN": -20.9, "PBEsol": -20.4, "PBEsol on the mesh": -20.5}, "axial_b_MHz": {"HSE06": -1.7, "DD-PBE0": -1.73, "r²SCAN": -1.81, "PBEsol": -1.75, "PBEsol on the mesh": -1.68}, "principal_values_in_HSE06_MHz": [-27.7, -23.0, -22.2], "axis_of_b_in_HSE06": "-0.05 -0.03 1.00"}, {"nucleus": "²⁹Si", "count": 6, "place_Å": "-3.07 0.01 -0.02", "from_the_nearest_atom_with_the_most_spin_Å": 3.07, "neighbours": "4 C at 1.88 to 1.90 Å", "spin_on_each_atom": {"HSE06": 0.0, "DD-PBE0": 0.001, "r²SCAN": 0.002, "PBEsol": 0.003, "PBEsol on the mesh": 0.003}, "spin_in_its_sphere_in_HSE06": {"s": 0.001, "d": -0.003}, "isotropic_a_MHz": {"HSE06": -12.1, "DD-PBE0": -7.21, "r²SCAN": -7.46, "PBEsol": -3.39, "PBEsol on the mesh": -3.29}, "axial_b_MHz": {"HSE06": -0.78, "DD-PBE0": -0.49, "r²SCAN": -0.5, "PBEsol": -0.4, "PBEsol on the mesh": -0.46}, "principal_values_in_HSE06_MHz": [-13.6, -11.9, -10.7], "axis_of_b_in_HSE06": "0.87 0.34 0.36"}, {"nucleus": "¹³C", "count": 6, "place_Å": "-4.61 -0.89 -0.66", "from_the_nearest_atom_with_the_most_spin_Å": 4.74, "neighbours": "4 Si at 1.88 to 1.90 Å", "spin_on_each_atom": {"HSE06": -0.019, "DD-PBE0": -0.01, "r²SCAN": -0.008, "PBEsol": -0.004, "PBEsol on the mesh": -0.003}, "spin_in_its_sphere_in_HSE06": {"s": -0.001, "p": -0.012}, "isotropic_a_MHz": {"HSE06": -3.3, "DD-PBE0": -1.73, "r²SCAN": -2.09, "PBEsol": -0.59, "PBEsol on the mesh": -0.65}, "core's_part_of_a_in_HSE06_MHz": 2.41, "axial_b_MHz": {"HSE06": -1.84, "DD-PBE0": -0.92, "r²SCAN": -0.65, "PBEsol": -0.25, "PBEsol on the mesh": -0.21}, "principal_values_in_HSE06_MHz": [-6.99, -1.55, -1.36], "axis_of_b_in_HSE06": "0.97 0.20 0.12"}, {"nucleus": "¹³C", "count": 3, "place_Å": "0.00 1.79 4.40", "from_the_nearest_atom_with_the_most_spin_Å": 4.75, "neighbours": "4 Si at 1.88 to 1.89 Å", "spin_on_each_atom": {"HSE06": 0.006, "DD-PBE0": 0.007, "r²SCAN": 0.008, "PBEsol": 0.01, "PBEsol on the mesh": 0.011}, "spin_in_its_sphere_in_HSE06": {"s": 0.001, "p": 0.002}, "isotropic_a_MHz": {"HSE06": 5.39, "DD-PBE0": 5.89, "r²SCAN": 6.39, "PBEsol": 6.29, "PBEsol on the mesh": 5.41}, "core's_part_of_a_in_HSE06_MHz": -0.36, "axial_b_MHz": {"HSE06": 0.71, "DD-PBE0": 0.85, "r²SCAN": 0.91, "PBEsol": 1.08, "PBEsol on the mesh": 1.18}, "principal_values_in_HSE06_MHz": [6.81, 4.73, 4.64], "axis_of_b_in_HSE06": "0.00 0.26 0.97"}, {"nucleus": "¹³C", "count": 3, "place_Å": "3.08 -1.78 -3.18", "from_the_nearest_atom_with_the_most_spin_Å": 4.77, "neighbours": "4 Si at 1.88 to 1.89 Å", "spin_on_each_atom": {"HSE06": -0.001, "DD-PBE0": 0.005, "r²SCAN": 0.008, "PBEsol": 0.011, "PBEsol on the mesh": 0.01}, "spin_in_its_sphere_in_HSE06": {"p": -0.001}, "isotropic_a_MHz": {"HSE06": 4.16, "DD-PBE0": 6.2, "r²SCAN": 8.25, "PBEsol": 8.63, "PBEsol on the mesh": 8.12}, "core's_part_of_a_in_HSE06_MHz": 0.38, "axial_b_MHz": {"HSE06": -0.31, "DD-PBE0": -0.36, "r²SCAN": -0.51, "PBEsol": -0.6, "PBEsol on the mesh": -0.52}, "principal_values_in_HSE06_MHz": [4.68, 4.25, 3.55], "axis_of_b_in_HSE06": "0.86 -0.50 0.10"}], "agreement_between_methods": {"about": "Each is against HSE06. The overlap is 1 − Σ|s − s′|/Σ(|s| + |s′|) over all atoms, and is 1 where their spins are the same. The counts and the mean are over the shells above that have a principal value of 5 MHz or more in HSE06, and the mean is of the changes' sizes, in the principal value whose axis lies nearest to that of HSE06's largest.", "DD-PBE0": {"overlap_of_the_atoms'_spins": 0.76, "shells_with_the_same_sign_of_a": "7 of 7", "same_strongest_shell": true, "mean_change_in_the_largest_principal_value_percent": 26}, "r²SCAN": {"overlap_of_the_atoms'_spins": 0.66, "shells_with_the_same_sign_of_a": "7 of 7", "same_strongest_shell": true, "mean_change_in_the_largest_principal_value_percent": 33}, "PBEsol": {"overlap_of_the_atoms'_spins": 0.52, "shells_with_the_same_sign_of_a": "7 of 7", "same_strongest_shell": true, "mean_change_in_the_largest_principal_value_percent": 42}}, "host_crystal": {"space_group": "P6_3mc", "primitive_cell_Å": ["3.0779 0.0000 0.0000", "-1.5390 2.6655 0.0000", "0.0000 0.0000 10.0772"], "supercell_matrix": [[0, 4, 0], [2, -1, -1], [-5, -2, 0]], "nearest_image_Å": 12.3}, "run_times": ["a rough start in PBEsol or PBEsol+U, an HSE06 relaxation, and the couplings in HSE06 and then in the three other methods, and in PBEsol on a mesh, in VASP (160 atoms): 4,171 s on 16 vCPUs (Intel Xeon)."]}